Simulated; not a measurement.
{"formula": "HfB2", "space_group": "P6/mmm", "property": "electric field gradients and quadrupole couplings", "method": {"name": "r²SCAN", "program": "dft", "known_error": "In our tests on 74 crystals, 83 quadrupole couplings of various elements lay typically 10% from the measured ones, and within 25% four times in five, though small ones can be far off."}, "notes": ["The gradients are for atoms at rest. Vzz is the tensor's principal value of largest size. A coupling is the size of eQVzz/h, for the isotope's tabulated quadrupole moment Q (Stone, IAEA, INDC(NDS)-0833, 2021).", "Spin–orbit coupling is left out, which can move the gradients at and beside Hf. In our tests it moved some heavy elements' by next to nothing, and Bi's in Bi₂Se₃ by over half."], "caution": "Some of these results are doubtful; see the notes after them.", "values": {"sites": {"Hf": {"Vzz_1e21_V_per_m2": 10.6, "asymmetry": 0.0, "isotope": "177Hf", "quadrupole_coupling_size_MHz": 866, "highest_NQR_line_MHz": 186}, "B": {"Vzz_1e21_V_per_m2": 0.06, "asymmetry": 0.0, "Vzz_axis": "along c", "isotope": "11B", "quadrupole_coupling_size_MHz": 0.061, "highest_NQR_line_MHz": 0.031}}}, "structure": {"cell": {"a": 3.136, "c": 3.479}, "sites": [["Hf", "1a", 0, 0, 0], ["B", "2d", "1/3", "2/3", 0.5]], "relaxed_in": "r²SCAN", "starting_structure": "a measured one from the Crystallography Open Database"}, "ground_state": {"method": "r²SCAN", "program": "dft", "energy_above_hull_meV_per_atom": 0, "magnetic_order": "none"}, "notes_on_the_results": {"notes": ["By Löwdin's projections, B's p orbital along the axis of Vzz holds 0.92 electrons, and the two across it 0.84 each on average. These counts move charge from anions to cations, so they compare only between sites with like neighbours, and to about 0.03 electron. So small an imbalance says little about the gradient.", "At Hf, a coarser mesh of k-points may change the gradient by up to a quarter, or by 0.04 × 10²¹ V/m² where it is small."]}, "run_times": {"this_property": ["r²SCAN single point with electric field gradients (3 atoms, 41,472 k-points): 10 s on 16 vCPUs (Intel Xeon).", "r²SCAN single point with electric field gradients (3 atoms, 15,548 k-points): 13 s on 4 vCPUs (Intel Xeon).", "r²SCAN single point (3 atoms, 8,379 k-points): 11 s on 4 vCPUs (Intel Xeon).", "Together these used 4.3 vCPU-minutes."]}}